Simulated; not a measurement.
{"formula": "Cs2PaF7", "space_group": "C2/c", "property": "lattice thermal conductivity", "of": {"temperature_K": 600}, "method": {"name": "the phonons' Boltzmann equation with three-phonon, four-phonon and isotope scattering, and wave-like tunnelling between branches, on forces from r²SCAN", "program": "The DFT code, phono3py 4.13 and FourPhonon 1.3, with our own scripts for the force constants", "known_error": "In our tests near 300 K, some in PBEsol, crystals that were too anharmonic for this method or had imaginary modes came out at 0.3 to 4 times the measured value."}, "notes": ["An element's sites are numbered in the order in which the structure lists them.", "Pa is taken as one isotope, and the defects that radioactive decay leaves in a real crystal, which lower its conductivity, are left out.", "Wavevectors q are in the reciprocal axes of the conventional cell.", "The vibrations are calculated without spin–orbit coupling, which can shift them with such heavy atoms.", "The remaining notes are on the crystal's structure and ground state.", "Few compounds of Pa have been made, so a missing competing phase is likelier than usual.", "Where empty 5f levels set the gap, that in r²SCAN can be far narrower than a hybrid functional's, and we haven't tested it against measurement.", "With spin–orbit coupling a gap in r²SCAN is usually too narrow, so it needn't be nearer the real one than the gap without."], "caution": "Some of these results are doubtful; see the notes after them.", "values": {"conductivity_W_per_m_K": null}, "structure": {"cell": {"a": 14.459, "b": 7.305, "c": 8.3, "beta": 122.63}, "sites": [["Cs", "8f", 0.1703, 0.0122, 0.1197], ["Pa", "4e", 0, 0.4693, 0.25], ["F", "4e", 0, 0.1653, 0.25], ["F", "8f", 0.0688, 0.3778, 0.0752], ["F", "8f", 0.1052, 0.3002, 0.7882], ["F", "8f", 0.1626, 0.38, 0.4725]], "relaxed_in": "r²SCAN", "starting_structure": "a measured one from the Crystallography Open Database"}, "ground_state": {"method": "r²SCAN", "program": "dft", "energy_above_hull_meV_per_atom": 0, "magnetic_order": "none"}, "notes_on_the_results": {"notes": ["The conductivity isn't settled, since at 600 K the calculated widths of its phonons are on average 20.0% of their frequencies, counting none as over 100%, and we trust this perturbation theory only up to 8%. Without four-phonon scattering, whose calculated rates are unsure once they are so high, the mean width would be 12.0%. The fitted force constants give no imaginary phonon.", "The solution itself came to 0.51 W/(m K), as a mean over directions. That and the figures below may be far off, and count as no values. In our tests, crystals that were too anharmonic mostly came out at 0.4 to 0.9 times their measured conductivities, but CuI at 4 times. The force constants were fitted to the forces in 70 randomly displaced supercells, with Born charges found by perturbation theory with r²SCAN.", "By direction, the solution came to 0.53 W/(m K) along a, 0.43 along b and 0.63 along c, and its principal values are 0.43, 0.47 and 0.64. The lowest lies along b.", "The heat capacity is 2.18 MJ/(m³ K). In displacements as large as classical thermal motion's, the cubic forces are 30% of the harmonic ones. The strongest bonds set that figure, which says little of a loosely held atom. Over all the modes, most of which carry little heat, the phonons' widths are on average 20.0% of their frequencies, and would be 12.0% without four-phonon scattering. Four-phonon collisions make 35% of the scattering of those that carry the heat.", "Half of the heat is carried by phonons below 49 cm⁻¹, and nine tenths below 456, in a spectrum that reaches 538. Half is carried by free paths of over 0.69 nm, in modes that hold 2.3% of the heat capacity. Half is carried by phonons that are faster than 1.5 km/s, and half by those that live longer than 0.51 ps. These medians follow whichever modes still carry the heat, so more scattering can raise them.", "By frequency, in steps of 50 cm⁻¹ from zero, the shares of the heat are 51, 11, 5, 3, 3, 1, 1, 3, 11 and 11%. By branch, counted from the lowest at each wavevector, the first 6 carry 14, 16, 17, 1, 1 and 1%, and the other 54 together 49%.", "These are the 8 modes with the largest shares of the heat on this mesh of 294 wavevectors, each with its number of equivalent wavevectors, its frequency, speed and lifetime, and their joint share: branch 3 at q = (1/3, 0, 0), ×2, 27 cm⁻¹, 2.7 km/s, 6.2 ps, 4.5%; branch 3 at q = (0, 1/7, 0), ×2, 21 cm⁻¹, 3.1 km/s, 4.5 ps, 3.6%; branch 3 at q = (0, 0, 1/7), ×2, 21 cm⁻¹, 3.0 km/s, 2.5 ps, 2.0%; branch 2 at q = (0, 1/7, 0), ×2, 10 cm⁻¹, 1.5 km/s, 9.2 ps, 1.7%; branch 2 at q = (1/3, 0, −1/7), ×2, 14 cm⁻¹, 1.7 km/s, 5.2 ps, 1.7%; branch 3 at q = (0, 1/7, 1/7), ×4, 27 cm⁻¹, 2.7 km/s, 1.4 ps, 1.5%; branch 3 at q = (1/3, 0, −1/7), ×2, 26 cm⁻¹, 3.0 km/s, 1.6 ps, 1.5%; branch 2 at q = (0, 0, 1/7), ×2, 12 cm⁻¹, 1.7 km/s, 5.1 ps, 1.3%. The modes nearest Γ also stand for the longer waves that the mesh misses, so their shares, and those of the lowest frequencies, depend on the mesh. The four-phonon rates are sampled at random, so the lifetime and share of a mode that is scattered mostly that way can be far off.", "It would be 20% higher without four-phonon scattering, the same with one isotope of each element, and the same by relaxation times, which treat every collision as resisting the flow. Tunnelling between modes gives 70% of it, or 0.36 W/(m K), which is left out of the shares of the heat above. Our own correction for the longest sound waves, which phono3py's mesh samples poorly, gives 3% of the conductivity. In grains of 100 nm, whose walls scatter every phonon, it is 0.51 W/(m K), or 100% as much. That includes 0.36 W/(m K) of tunnelling, which was calculated again with the walls' scattering added to the modes' widths. Of the heat in those grains, tunnelling aside, half is carried below 53 cm⁻¹ and nine tenths below 457, and the lowest three branches carry 46%. With tunnelling, the conductivity within such a grain is 0.52 W/(m K) along a, 0.42 along b and 0.63 along c. Tunnelling isn't calculated again for the mean values without four-phonon scattering and with one isotope of each element, but is held at 0.36 W/(m K).", "By the fitted force constants, the lowest optical mode at Γ is 42 cm⁻¹, with 50% of its kinetic energy on Cs and 49% on F (14% on F2 and 13% on F4); and the lowest mode of the waves that double the cell, at the zone-boundary point q = (1, 0, 0), is 19 cm⁻¹, with 62% of its kinetic energy on F (20% on F2 and 17% on F3) and 29% on Cs. Under 40 cm⁻¹ the fit can be off by tens of cm⁻¹, and can hide a weak instability. A mode can be low because its atoms are heavy, so these shares needn't show which atom is held most loosely.", "At 600 K its phonons are strongly damped. Heat then also shifts their frequencies, which is left out, and can change the value by a third or more.", "In its harmonic spectrum, by frozen waves, a mode at Γ or on the zone's boundary is too soft, beside the calculation's noise, to be sure of its frequency or that it's real."]}, "run_times": {"this_property": ["Drawing of randomly displaced supercells: 3 s on 4 vCPUs (AMD EPYC).", "r²SCAN single point, 18 runs: from 17 s (60 atoms, 2 k-points) to 32 s (80 atoms, 2 k-points) on 4 vCPUs (AMD EPYC), summing to 7.8 min.", "r²SCAN single point, 56 runs: from 8 s (60 atoms, 4 k-points) to 36 s (100 atoms, 2×2×2 k-mesh) on 16 vCPUs (AMD EPYC), summing to 13 min.", "r²SCAN DFPT permittivity and Born charges with their ground state (20 atoms, 30 k-points): 2.5 min on 16 vCPUs (AMD EPYC).", "phono3py and FourPhonon, phonon Boltzmann transport with three-phonon scattering and randomly sampled four-phonon processes, after a fit of force constants to given forces (20 atoms, 294 three-phonon q-points): 10 min on 16 vCPUs (AMD EPYC).", "Together these used 7.5 vCPU-hours."]}}